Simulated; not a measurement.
{"formula": "WSb2O6", "space_group": "P-1", "property": "Seebeck coefficient against doping and temperature", "of": {"carriers": "electrons"}, "method": {"name": "Boltzmann equation at a constant relaxation time, on HSE06's bands with spin–orbit coupling, as our own script fitted them to its levels and r²SCAN's", "program": "The DFT code and BoltzTraP2 26.3.1", "known_error": "In our only tests with gaps over 1 eV in r²SCAN, on three oxides and TiCoSb, whose gaps reach 2.2 eV, it fell short of all 14 measured coefficients, typically by a third. Our checks add no k-points between the lines that a note describes, so a value can occasionally be off by several times what they show, above all where many bands cross near an edge, as in a supercell."}, "notes": ["Each mass is that of one parabolic band with as many electrons and the same conductivity or Seebeck coefficient.", "While one sign of carrier conducts, the coefficient depends on how the relaxation time changes with energy, and not on its length. The second set of values has scattering in proportion to the density of states, which in doped crystals missed measurements by more, nearly always falling short, and sometimes had the wrong sign.", "The highest power factor is sought among the dopings of 10¹⁷ to 10²¹ per cm³ that give the coefficient the carriers' own sign, and leave the Fermi level within 0.5 eV of the gap.", "Doping only moves the Fermi level in the static crystal's bands, which is crude at 10²¹ per cm³. Phonon drag and polarons are left out, and whether the crystal can be so doped or so heated isn't calculated.", "The remaining notes are on the crystal's structure and ground state.", "The gap in r²SCAN is typically 20 to 30% too narrow, by our tests."], "caution": "Some of these results are doubtful; see the notes after them.", "values": {"net_doping_per_cm3": [1e+18, 1e+19, 1e+20, 1e+21], "seebeck_coefficient_microvolt_per_K": {"300 K": [-525, -327, -132, -16], "600 K": [-585, -387, -189, -31], "900 K": [-620, -421, -223, -46]}, "seebeck_coefficient_with_scattering_by_density_of_states_microvolt_per_K": {"300 K": [-519, -321, -128, -9], "600 K": [-578, -380, -182, -17], "900 K": [-610, -411, -212, -25]}, "seebeck_coefficient_by_axis_microvolt_per_K": {"best conducting": {"300 K": [-525, -327, -132, -16], "600 K": [-585, -387, -190, -31], "900 K": [-620, -421, -223, -45]}, "second": {"300 K": [-525, -326, -132, -16], "600 K": [-585, -386, -189, -31], "900 K": [-619, -421, -223, -46]}, "third": {"300 K": [null, null, null, null], "600 K": [null, null, null, null], "900 K": [null, null, null, null]}}, "conductivity_over_relaxation_time_1e18_per_ohm_m_s": {"300 K": [0.036, 0.36, 3.5, 28], "600 K": [0.035, 0.35, 3.4, 27], "900 K": [0.033, 0.33, 3.3, 26]}, "conductivity_over_relaxation_time_by_axis_1e18_per_ohm_m_s": {"best conducting": {"300 K": [0.066, 0.66, 6.5, 51], "600 K": [0.064, 0.64, 6.3, 50], "900 K": [0.061, 0.61, 6.0, 48]}, "second": {"300 K": [0.042, 0.42, 4.1, 32], "600 K": [0.04, 0.4, 4.0, 32], "900 K": [0.039, 0.39, 3.8, 30]}, "third": {"300 K": [null, null, null, null], "600 K": [null, null, null, null], "900 K": [null, null, null, null]}}, "fermi_level_above_the_conduction_band_bottom_eV": {"300 K": [-0.1, -0.04, 0.04, 0.38], "600 K": [-0.24, -0.12, 0.02, 0.37], "900 K": [-0.4, -0.22, -0.02, 0.36]}, "conductivity_mass_in_electron_masses": {"300 K": [0.78, 0.78, 0.8, 1.0], "600 K": [0.81, 0.81, 0.83, 1.0], "900 K": [0.85, 0.85, 0.86, 1.1]}, "seebeck_mass_in_electron_masses": {"300 K": [1.3, 1.3, 1.1, 0.53], "600 K": [1.0, 1.0, 0.94, 0.52], "900 K": [0.89, 0.88, 0.84, 0.51]}, "highest_power_factor_over_relaxation_time_1e10_W_per_m_K2_s": {"300 K": 6.5, "600 K": 12, "900 K": 17}, "doping_at_that_power_factor_per_cm3": {"300 K": 6e+19, "600 K": 1e+20, "900 K": 2e+20}, "seebeck_coefficient_at_that_power_factor_microvolt_per_K": {"300 K": -170, "600 K": -170, "900 K": -174}, "gap_of_these_bands_eV": 2.45}, "structure": {"cell": {"a": 7.471, "b": 7.501, "c": 10.252, "alpha": 70.81, "beta": 71.17, "gamma": 83.31}, "sites": [["W", "2i", 0.2277, 0.2714, 0.0107], ["W", "2i", 0.2681, 0.7734, -0.0002], ["Sb", "2i", 0.0683, 0.1255, 0.671], ["Sb", "2i", 0.1279, 0.5683, 0.6682], ["Sb", "2i", 0.3787, 0.9235, 0.3335], ["Sb", "2i", 0.425, 0.374, 0.3319], ["O", "2i", 0.0246, 0.7439, 0.9432], ["O", "2i", 0.0895, 0.7337, 0.1866], ["O", "2i", 0.1241, 0.8023, 0.434], ["O", "2i", 0.1942, 0.3774, 0.5635], ["O", "2i", 0.2424, 0.0895, 0.1852], ["O", "2i", 0.2504, 0.4747, 0.0599], ["O", "2i", 0.2453, 0.0253, 0.9435], ["O", "2i", 0.2659, 0.4031, 0.813], ["O", "2i", 0.3079, 0.1173, 0.4354], ["O", "2i", 0.3833, 0.69, 0.5626], ["O", "2i", 0.4011, 0.7576, 0.8147], ["O", "2i", 0.4749, 0.7541, 0.0577]], "relaxed_in": "r²SCAN", "starting_structure": "a calculated one from the Materials Cloud three-dimensional crystals database, as copied in the data set Massive Atomic Diversity"}, "ground_state": {"method": "r²SCAN", "program": "dft", "energy_above_hull_meV_per_atom": 0, "magnetic_order": "none"}, "notes_on_the_results": {"notes": ["The bands are r²SCAN's, corrected by a fit to HSE06's own levels at 37 k-points. Near the edges the fit misses a point that is left out of it by about 3 meV, on average.", "The bands have a gap of 2.45 eV, against a gap of 1.80 eV in r²SCAN with spin–orbit coupling.", "Within 0.3 eV of their bottom, the conduction bands have minima at the zone-boundary point k = (0, 0, 0.5) (one valley). Here k is in the reciprocal axes of the conventional cell. Valleys with a barrier of under 15 meV between them count as one. Where two bands cross, the interpolation can make the crossing look like a valley.", "The sums count the calculated bands' states within 1.2 eV of the band edges, with BoltzTraP2's limit on the Fermi function's argument (fd._FD_XMAX) set to 60. For the second set, our script finds the mean squared velocity at each energy in bins of 0.005 meV, on up to eight randomly shifted k-meshes.", "BoltzTraP2 interpolated the bands from 1,053 k-points that symmetry leaves distinct, and misses further points near the edges by about 1 meV. The crystal's lattice planes lie up to 9.2 Å apart, so each k-point near a band edge was put on a line of 12 across the zone, at right angles to those planes. As a check, the sums were repeated with lines of half as many, and with a Fourier series that is smoother from one line to the next, each time with other random shifts. That changes the given tables of Seebeck coefficients and conductivities by 1% or less, with a coefficient's size taken as at least 86 μV/K and at most 500. The values along an axis are null wherever it conducts under 2% as well as the best, since the fit's errors of a few meV can exceed the bands' own dispersion along it.", "The values without an axis are for grains of all orientations side by side. In so low a symmetry the axes are the conductivity's principal ones, which are found anew at each doping and temperature. It can conduct under 5% as well along the third as it does at best, so the coefficient there is of little use."]}, "run_times": {"this_property": ["r²SCAN+SOC single point with band energies, 12 runs (36 atoms, 18 k-points): from 29 s (bands at 7 k-points) to 3.4 min (bands at 44 k-points) on 16 vCPUs, summing to 16 min.", "Gaussian-process model of a hybrid's correction to the bands, 3 runs: 2 to 3 s each on 4 vCPUs (AMD EPYC), summing to 8 s.", "HSE06+SOC single point with band energies, 5 runs (36 atoms, 12 k-points, bands at 6 k-points, light settings): 2.5 to 5.7 min each on 32 vCPUs, summing to 19 min.", "r²SCAN+SOC single point with band energies, 13 runs (36 atoms, 18 k-points): from 1.8 min to 6.6 min (both of those: bands at 50 k-points) on 16 vCPUs (Intel Xeon), summing to 40 min.", "BoltzTraP2, band interpolation and Boltzmann transport, 3 runs (36 atoms, 11 bands): from 17 s to 22 s (both of those: 1,053 irreducible k-points) on 4 vCPUs (AMD EPYC), summing to 58 s.", "BoltzTraP2, band interpolation and search for valleys (36 atoms, 11 bands, 415 irreducible k-points): 6 s on 4 vCPUs (AMD EPYC).", "Together these used 25 vCPU-hours."]}}